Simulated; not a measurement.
{"capacitor": "A film of tetragonal (P4mm) PbZr₀.₅Ti₀.₅O₃ (001), 17 cation planes thick, ending in (Zr,Ti)O₂, at the polar bulk's lattice, between LaO-ended LaNiO₃(001) electrodes", "model": "It's a periodic stack at 0 K, which starts as one domain with abrupt, coherent interfaces, though the search may move their outermost anions. One slab of the electrode joins the film's top to the next image's bottom, which shorts the capacitor. The cell's area is 31.8 Å², each plane has 2 of the film's cations, and the electrodes are strained onto it. The alloy is one ordered arrangement, with the same composition in every layer, so its gap can differ from a random alloy's. All but three planes at each face of the film move sideways as one, so in its middle the octahedra can't tilt, nor the film polarise in its plane. Each electrode is centred on the fourfold axis of a simple perovskite's cell, and the stack is held to whatever symmetry it has.", "method": "Plane-wave PAW DFT in VASP 6.6.1 at 520 eV, with 3 irreducible k-points, Gaussian smearing of 0.15 eV and no spin. For each face the learned potential PET-MAD proposed structures, from the registries that keep a simple perovskite's fourfold axis, at one orientation of the electrode. The whole stack's atoms and its third cell vector were then relaxed in r²SCAN+rVV10, with PET-MAD proposing the steps. Every other method is a single point on that structure. A barrier is the distance from the Fermi level to the film's band edge, extrapolated to its outermost cations along the straight line of the electrostatic potential at its middle's atoms, whose slope is the field. In a polar (001) fluorite that line is fitted with a tail from each face, which falls to 31% a plane, so its field is the one that the middle would have without the faces' distortions. r²SCAN+rVV10's edges are those of a crystal that repeats the film's middle, on a Γ-centred mesh and without spin–orbit coupling. Each other method's edges are those, moved by its difference from r²SCAN+rVV10 in the bulk. r²SCAN+rVV10, PBEsol, LDA and RPBE, whose gaps are too small, are each self-consistent in the whole stack. The values with HSE06's edges keep r²SCAN+rVV10's potential and Fermi level in the stack. HSE06's shift of the bulk's edges is calculated with the PAW file Pb_d, and everything else with Pb_d_GW. The polarisation is the Berry phase of the crystal that repeats the middle, and the displacement field adds the electrons' response to the film's field, by PBEsol's optical permittivity. A layer's offset is null where it lacks a fifth or more of the bulk's anions. A contact is a pair within 1.2 times the sum of its covalent radii, and isn't a bond where anions lie between two metals.", "known_errors": "These ideal interfaces miss our marks against measured ones, which are rough, oxidised and full of defects. Our 52 barriers with HSE06's edges are a mean of 0.6 eV (28%) off, counting three that we couldn't calculate as wholly wrong, and their changes between electrodes 0.47 eV (94%), with 71% of signs right. In GaN the Fermi level always came out too near the valence band, by up to 1.2 eV. In our own tests, HSE06 in the whole stack differed from its edges alone by a mean of 0.15 eV, and by up to 0.7 (25%). An electrode twice as thick moved two stacks' barriers by up to 0.07 eV (3%), and Quantum ESPRESSO matched VASP's PBEsol barriers to a mean of 0.01 eV (under 1%). The barriers' changes on switching also miss our mark. Eight are a mean of 0.7 eV (130%) from measured ones, which is worse than guessing no change. SrRuO₃'s screening length on BaTiO₃ is 2.1 and 3.4 times two measured ones. An electrode twice as thick moved two stacks' changes by 0.05 eV (14 and 10%). Faces of nearly the same energy can have very different barriers, and the search can miss a lower one. Between HfO₂, Hf₀.₅Zr₀.₅O₂ and ZrO₂ on one electrode, beyond the usual shift between those films, 30% of the barriers differed by over 0.25 eV (14% of their mean), and the worst by 2.5 eV, which can reverse the change on switching. So such a difference may come from the face that was found, and not from the film or electrode.", "numerical_checks": "The relaxation took 9 DFT points, and left a largest force of 0.021 eV/Å. A single point with spin ended with moments of up to 1.52 µB, on Ni, and an energy 1.617 eV a cell lower. A finer k-mesh moves PBEsol's barriers by up to 0.032 eV (1.4% of its gap), and the voltage across the film from -1.697 to -1.644 V (by 3%). Spin moves r²SCAN+rVV10's barriers by up to 0.108 eV (3.9% of its gap), and the voltage across the film from -1.932 to -1.964 V (by 2%).", "doubts": ["The electrode is strained by up to 5.1%.", "Some of these results are doubtful; see the notes after them."], "the_film's_bulk": {"lattice": "stress-free", "atoms_in_its_cell": 10, "that_cell's_r²SCAN+rVV10_edges_A": [5.64, 5.64, 4.257], "angles_deg": [90.0, 90.0, 90.0], "gaps_eV": {"r²SCAN+rVV10": 2.8, "PBEsol": 2.39, "LDA": 2.34, "RPBE": 2.49, "TASK": 3.41, "HSE06": 3.51}, "the_polar_phase's_r²SCAN+rVV10_polarisation_across_the_film_uC_per_cm2": 84.5, "its_PBEsol_optical_permittivity": 6.25}, "the_electrodes": {"crystal": "cubic perovskite LaNiO₃", "face": "LaO-ended LaNiO₃(001)", "r²SCAN+rVV10_bulk_a_b_c_A": [3.795, 3.795, 3.795], "principal_strains_to_fit_the_film_percent": [5.1, 5.1], "atomic_planes": 7, "atoms_in_its_first_plane": {"O": 2, "La": 2}}, "on_switching": {"about": "The downward state is the upward one inverted. Each electrode keeps one registry in both polarities, but its bonding can change. The effective screening length is ε₀ times the barrier's change over the displacement field's, and is negative where that bonding outweighs the imperfect screening.", "either_electrode": {"electron_barrier_with_the_polarisation_pointing_away_less_towards_it_eV": {"the_methods_agree_in_sign": "yes", "PBEsol_on_a_finer_k-mesh": 1.64, "r²SCAN+rVV10_with_spin": 1.96}}}, "polarised_upwards": {"outcome": "It stays polar, with 82% of the bulk's polarisation across its middle.", "between_the_outermost_cation_planes_A": 33.63, "barriers_at_the_bottom_and_top_eV": {"HSE06's edges on r²SCAN+rVV10's line-up": {"for_electrons": [2.05], "for_holes": [1.49, 3.42]}, "r²SCAN+rVV10": {"for_electrons": [1.75, -0.18], "for_holes": [1.09, 3.02]}, "PBEsol": {"for_electrons": [1.59, -0.1], "for_holes": [0.83, 2.53]}, "LDA": {"for_electrons": [1.58, -0.11], "for_holes": [0.8, 2.48]}, "RPBE": {"for_electrons": [1.62, -0.1], "for_holes": [0.9, 2.62]}, "PBEsol_on_a_finer_k-mesh": {"for_electrons": [1.57, -0.07], "for_holes": [0.85, 2.5]}, "r²SCAN+rVV10_with_spin": {"for_electrons": [1.86, -0.1], "for_holes": [0.98, 2.94]}}, "r²SCAN+rVV10_in_the_middle": {"upward_polarisation_of_its_structure_at_no_field_uC_per_cm2": 69.0, "upward_displacement_field_uC_per_cm2": 65.8, "strain_across_the_film_percent": -1.3}, "r²SCAN+rVV10_cation_planes_from_the_bottom": {"height_A": [0.0, 2.29, 4.22, 6.49, 8.42, 10.7, 12.62, 14.9, 16.82, 19.1, 21.02, 23.3, 25.22, 27.5, 29.43, 31.72, 33.63], "cations'_offset_above_their_layer's_anions_A": [0.31, 0.38, 0.29, 0.38, 0.29, 0.38, 0.29, 0.38, 0.28, 0.38, 0.29, 0.38, 0.29, 0.38, 0.28, 0.39, 0.25], "that_offset_in_the_bulk_A": [0.36, 0.48, 0.36, 0.48, 0.36, 0.48, 0.36, 0.48, 0.36, 0.48, 0.36, 0.48, 0.36, 0.48, 0.36, 0.48, 0.36], "states_at_the_Fermi_level_per_eV_and_cation": [0.013, 0.00032, 0.00084, 1.8e-05, 6e-05, 7.9e-07, 4.3e-06, 6.9e-08, 1.7e-06, 3.4e-07, 1.8e-05, 1.1e-05, 0.00033, 0.00044, 0.016, 0.0043, 0.17], "cations'_mean_Bader_charge_e": [2.47, 1.4, 2.47, 1.4, 2.47, 1.41, 2.47, 1.4, 2.47, 1.41, 2.47, 1.41, 2.47, 1.41, 2.47, 1.4, 2.44]}, "r²SCAN+rVV10_interfaces": {"bottom": {"outermost_cations_to_the_electrode's_first_plane_A": 2.09, "that_plane's_buckling_A": 0.07, "outermost_non-metals'_heights_beyond_those_cations_A": {"O": [0.31, 0.31, 0.31, 0.31]}, "contacts_from_the_film_to_the_electrode": [{"pair": "Zr–O", "per_nm2": 3.1, "shortest_and_mean_A": [2.12, 2.12]}, {"pair": "Ti–O", "per_nm2": 3.1, "shortest_and_mean_A": [2.13, 2.13]}, {"pair": "O–La", "per_nm2": 25.2, "shortest_and_mean_A": [2.65, 2.65]}, {"pair": "Zr–La", "per_nm2": 12.6, "shortest_and_mean_A": [3.49, 3.49]}, {"pair": "Ti–La", "per_nm2": 12.6, "shortest_and_mean_A": [3.49, 3.49]}], "Bader_charge_of_the_electrode's_nearer_half_e_per_nm2": 1.95, "outermost_non-metals'_mean_Bader_charges_e": {"O": -1.33}, "search": "Of 4 structures relaxed on PET-MAD, no other was distinct and low enough to try in DFT."}, "top": {"outermost_cations_to_the_electrode's_first_plane_A": 2.19, "that_plane's_buckling_A": 0.69, "outermost_non-metals'_heights_beyond_those_cations_A": {"O": [-0.25, -0.25, -0.25, -0.25]}, "contacts_from_the_film_to_the_electrode": [{"pair": "Ti–O", "per_nm2": 3.1, "shortest_and_mean_A": [1.78, 1.78]}, {"pair": "Zr–O", "per_nm2": 3.1, "shortest_and_mean_A": [1.97, 1.97]}, {"pair": "Ti–La", "per_nm2": 12.6, "shortest_and_mean_A": [3.75, 3.75]}, {"pair": "Zr–La", "per_nm2": 12.6, "shortest_and_mean_A": [3.8, 3.8]}], "Bader_charge_of_the_electrode's_nearer_half_e_per_nm2": -0.25, "outermost_non-metals'_mean_Bader_charges_e": {"O": -1.32}, "search": "Of 4 structures relaxed on PET-MAD, no other was distinct and low enough to try in DFT."}}, "r²SCAN+rVV10_structure": {"formula": "Ti9O72Zr9Pb16La8Ni6", "cell_A": [[5.64, 0.0, 0.0], [0.0, 5.64, 0.0], [0.0, 0.0, 49.055]], "only_these_atoms_are_printed": "those from 0.7 Å inside the outermost cations' planes to 3.7 Å outside", "atoms_x_y_z_A": "O 0.00 2.82 -2.13; O 2.82 0.00 -2.13; La 2.82 2.82 -2.06; La 0.00 0.00 -2.06; O 1.37 4.19 -0.31; O 1.37 1.45 -0.31; O 4.27 1.45 -0.31; O 4.27 4.19 -0.31; Ti 0.00 2.82 0.00; Zr 2.82 0.00 0.00; O 1.36 4.18 33.37; O 1.36 1.46 33.37; O 4.28 1.46 33.37; O 4.28 4.18 33.37; Zr 2.82 0.00 33.59; Ti 0.00 2.82 33.66; O 0.00 2.82 35.44; O 2.82 0.00 35.56; La 2.82 2.82 36.13; La 0.00 0.00 36.13"}}, "notes_on_the_results": {"doubts": ["In this stack, spin moves r²SCAN+rVV10's barriers by up to 0.108 eV (3.9% of its gap), and the voltage across the film from -1.932 to -1.964 V (by 2%).", "In this stack, in r²SCAN+rVV10 a band edge at a face is past the Fermi level, so carriers have spilled into the film. "]}, "run_times": ["r²SCAN+rVV10 relaxation of the film's bulk crystal in VASP (10 atoms): 1,257 s on 32 vCPUs (AMD EPYC).", "r²SCAN+rVV10, PBEsol, LDA, RPBE, TASK band edges of the film's bulk crystal in VASP (10 atoms): 85 s on 32 vCPUs (Intel Xeon).", "r²SCAN+rVV10, HSE06 band edges of the film's bulk crystal in VASP (10 atoms): 693 s on 32 vCPUs (Intel Xeon).", "r²SCAN+rVV10 Berry phases and PBEsol optical permittivity of the film's bulk crystal in VASP (10 atoms): 936 s on 32 vCPUs (AMD EPYC).", "r²SCAN+rVV10 relaxation of an electrode's bulk crystal in VASP (5 atoms): 540 s on 16 vCPUs (AMD EPYC).", "search for an interface's structure with the learned potential PET-MAD, 2 runs (70 atoms): 34 to 53 s each on 8 vCPUs (AMD EPYC).", "first relaxation of a capacitor with the learned potential PET-MAD (120 atoms): 16 s on 8 vCPUs (Intel Xeon).", "r²SCAN+rVV10 relaxation of a capacitor in VASP, with steps from PET-MAD, 2 runs (120 atoms): 3,218 to 5,905 s each on 32 vCPUs (AMD EPYC).", "r²SCAN+rVV10 single point of a capacitor in VASP, with Bader charges by critic2 (120 atoms): 2,016 s on 32 vCPUs (AMD EPYC).", "PBEsol, LDA, RPBE single points of a capacitor in VASP (120 atoms): 1,386 s on 32 vCPUs (AMD EPYC).", "PBEsol single point of a capacitor in VASP (120 atoms): 1,452 s on 32 vCPUs (AMD EPYC).", "r²SCAN+rVV10 single point of a capacitor with spin in VASP (120 atoms): 6,287 s on 32 vCPUs (AMD EPYC).", "single points of a capacitor in VASP, with no result: 1,590 s on 32 vCPUs (Intel Xeon).", "r²SCAN+rVV10 band edges and Berry phase of a crystal that repeats the film's middle in VASP (10 atoms): 90 s on 32 vCPUs (Intel Xeon)."]}